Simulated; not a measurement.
{"formula": "CaWO4", "space_group": "I4_1/a", "property": "the electronic and static permittivities, Born charges and optical vibrations at Γ", "method": {"name": "the dielectric response, starting from the crystal as relaxed in r²SCAN", "program": "our DFT code", "run_in": "r²SCAN", "as_run": ["Our DFT code calculated the response to a field and the vibrations at Γ by perturbation theory in r²SCAN, for the relaxed crystal."], "by_quantity": ["birefringence: r²SCAN, of the electrons alone, at long wavelengths; in size", "refractive index: r²SCAN, of the electrons alone, at long wavelengths"], "in_general": "Perturbation theory gives the electronic permittivity and, except in most magnets, the Born charges. Where it can't take the ground state's functional, another stands in. Harmonic vibrations give the ions' part. Against measurements, r²SCAN's electronic permittivity was typically 5% off (HSE06's 2%), at worst 31% high or 66% low, and the top frequency 3%. Across 120 crystals, r²SCAN's static permittivity was typically 4% off below 20, and 21% above. Our DFT code gives the electrons' response and force constants. A repeat uses VASP. Our own scripts take slopes where runs give only forces or Berry phases, impose symmetry and sum rules, find the modes, and apply Gonze and Lee's formulas."}, "notes": ["Our DFT code calculated the response to a field and the vibrations at Γ by perturbation theory in r²SCAN, for the relaxed crystal."], "structure": {"origin_choice": 2, "cell": {"a": 5.241, "c": 11.345}, "sites": [["Ca", "4a", 0, 0.25, 0.125], ["W", "4b", 0, 0.25, 0.625], ["O", "16f", 0.1539, 0.0086, 0.7109]], "relaxed_in": "r²SCAN", "starting_structure": "a measured one from the Crystallography Open Database"}, "values": {"electronic_permittivity": 3.61, "static_permittivity": 10.3, "refractive_index": 1.899, "birefringence": 0.011, "lowest_optical_vibration_at_Γ_in_cm⁻¹": 85, "highest_vibration_at_Γ_without_the_longitudinal_shift_in_cm⁻¹": 925, "highest_vibration_at_Γ_with_the_longitudinal_shift_in_cm⁻¹": 925}, "notes_on_the_results": {"notes": ["Electronic permittivity ε∞, with the ions held: 3.59 in the plane of a and b and 3.63 along c, with a mean of 3.61. Well below the gap and above the vibrations, the mean gives a refractive index of 1.899, and the birefringence is 0.011, with the higher index for a field along c.", "Born charges in e, as means over directions: Ca +2.81, W +4.60, O −1.85 (principal values −3.21, −1.24 and −1.11).", "Static permittivity, with the ions free and the cell held: 10.9 in the plane of a and b and 9.27 along c, with a mean of 10.3. Of the 6.73 that the ions add to the mean, 2.63 comes from the vibration at 201 cm⁻¹ (kinetic energy 83% Ca and 12% W), 1.38 from that at 240 cm⁻¹ (75% O and 23% Ca) and 0.83 from that at 145 cm⁻¹ (95% O). The polar vibrations' mean frequency, weighted by what each adds and taken over inverse squares, is 218 cm⁻¹.", "Optical vibrations at Γ, without the longitudinal shift, run from 85 to 925 cm⁻¹, and number 33. The lowest one's kinetic energy is 84% W and 14% O, and the highest one's 100% O. With the field that a long polar wave brings, the polar vibrations reach 903 cm⁻¹ at most, so the highest frequency is still the 925 of one that isn't polar."]}, "run_times": {"this_calculation": ["Our DFT code, r²SCAN DFPT Γ-point phonons, permittivity and Born charges with their ground state (12 atoms, 75 k-points): 3.7 min on 16 vCPUs (Intel Xeon)."]}}